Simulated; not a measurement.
{"formula": "Li2CdSn", "space_group": "F-43m", "property": "relaxed structure and formation energy", "method": {"name": "r²SCAN", "program": "dft", "known_error": "On alloys and other crystals with few anions or none in our tests, it missed measured formation enthalpies by 0.05 eV per atom and volumes by 1.5% on average. Its competing phases and elements may have used one too. Put on one zero, their energies agreed within 0.13 meV per atom in nine of ten, but about one magnetic run in fifty ended in another state."}, "notes": ["A learned potential took the relaxation's first steps, and DFT finished it. No distortion of lower symmetry was looked for, except any that an order of spins or orbitals brings, so the crystal may be unstable against one.", "The values with spin–orbit coupling rest on a further run, with no atom moved. All the others leave it out.", "The hull is built from a list of measured and predicted phases of these elements, in the same method. Most of those were relaxed by a learned potential and then loosely by DFT, which in a few left the potential's cell as it was.", "A label such as Li1 counts that element's sites, in the structure's order.", "The formation energy is relative to bcc Li, hcp Cd and grey Sn.", "r²SCAN puts grey tin, the reference for Sn, about 0.1 eV per atom too far below white tin, the metal (against the real difference in Mehl et al., arXiv:2010.07168). So a metal's formation energy can be about 0.1 eV too high for each Sn atom, as our fit to measured intermetallics also finds, with a wide scatter. That changes its energy above the hull only where elemental Sn is a competing phase."], "caution": "Some of these results are doubtful; see the notes after them.", "values": {"formation_energy_eV_per_atom": -0.362, "energy_above_hull_meV_per_atom": 0, "cohesive_energy_eV_per_atom": 2.23, "band_gap_eV": 0.0, "states_at_fermi_level_per_eV_per_atom": 0.04, "unenhanced_sommerfeld_coefficient_mJ_per_K2_per_mol_of_atoms": 0.08, "density_g_per_cm3": 5.25, "volume_Å3_per_atom": 19.37, "magnetic_order": "none", "formation_energy_with_spin_orbit_eV_per_atom": -0.363, "band_gap_with_spin_orbit_eV": 0.0, "states_at_fermi_level_with_spin_orbit_per_eV_per_atom": 0.05, "dimensions_of_bonding": 3, "is_polar": false, "nearest_neighbours_Å": {"Li–Cd": 2.93, "Li–Sn": 2.93}, "neighbours": {"Li1": "4 Sn at 2.93 Å, 4 Li at 2.93 Å and 6 Cd at 3.38 Å", "Li2": "4 Cd at 2.93 Å, 4 Li at 2.93 Å and 6 Sn at 3.38 Å", "Cd": "10 Li (4 at 2.93 and 6 at 3.38 Å) and 4 Sn at 2.93 Å", "Sn": "10 Li (4 at 2.93 and 6 at 3.38 Å) and 4 Cd at 2.93 Å"}, "lowest_mixture_of_other_formulas": [{"formula": "Li3CdSn", "space_group": "Cmcm", "share_of_atoms": 0.65, "formation_energy_eV_per_atom": -0.395, "structure_is_by_analogy": true}, {"formula": "Li3Cd2Sn4", "space_group": "P6_3/mmc", "share_of_atoms": 0.27, "formation_energy_eV_per_atom": -0.257, "structure_is_by_analogy": true}, {"formula": "LiCd3", "space_group": "P6_3/mmc", "share_of_atoms": 0.08, "formation_energy_eV_per_atom": -0.188, "structure_is_from": "the Materials Project"}], "energy_above_that_mixture_meV_per_atom": -21}, "structure": {"cell": {"a": 6.768}, "sites": [["Li", "4a", 0, 0, 0], ["Li", "4c", 0.25, 0.25, 0.25], ["Cd", "4b", 0.5, 0.5, 0.5], ["Sn", "4d", 0.75, 0.75, 0.75]], "relaxed_in": "r²SCAN", "before_relaxation": {"source": "a calculated one from the Materials Cloud three-dimensional crystals database, as copied in the data set Massive Atomic Diversity", "space_group": "F-43m", "cell": {"a": 6.703}, "sites": [["Li", "4a", 0, 0, 0], ["Li", "4c", 0.25, 0.25, 0.25], ["Cd", "4b", 0.5, 0.5, 0.5], ["Sn", "4d", 0.75, 0.75, 0.75]]}}, "notes_on_the_results": {"notes": ["The states at the Fermi level are averaged over about 0.1 eV. Its bands overlap so little that this average may be what gives it most of them, so they and the Sommerfeld coefficient are only rough.", "Learned potentials relaxed some other structures of this formula and put them higher, and DFT didn't calculate them, so one may still be lower. The nearest are in space groups P6_3/mmc and Fm-3m, and are estimated to lie about 25 and 30 meV per atom higher.", "The relaxed crystal is itself among the listed phases, one built by analogy with a form of Li₂ZnSn.", "No moments survive from a start with parallel spins.", "It has no gap, as the valence and conduction bands overlap, by at least 0.08 eV.", "With spin–orbit coupling it has no gap, as the valence and conduction bands overlap by at least 0.23 eV. Without it there is none, as they overlap by at least 0.08 eV. The two overlaps come from different k-points, so a change in them needn't all be the coupling's.", "Its bands, in r²SCAN, touch or overlap only slightly, and that functional can close a real gap."]}, "run_times": {"relaxation_and_ground_state": ["r²SCAN single point, 3 runs (4 atoms): from 4 s (432 k-points, light settings) to 6 s (432 k-points, spin-polarised, light settings) on 4 vCPUs (AMD EPYC), summing to 16 s.", "r²SCAN relaxation, 2 runs (4 atoms, 4 steps): 6 s (8×8×8 k-mesh) and 14 s (14×14×14 k-mesh) on 4 vCPUs (AMD EPYC).", "r²SCAN single point with band energies, 3 runs (4 atoms, 8×8×8 k-mesh): from 5 s (bands at 18 k-points) to 8 s (bands at 298 k-points) on 4 vCPUs (AMD EPYC), summing to 20 s.", "r²SCAN single point with density of states (4 atoms, 12×12×12 k-mesh): 8 s on 4 vCPUs (AMD EPYC).", "r²SCAN+SOC single point with density of states (4 atoms, 12×12×12 k-mesh): 7 s on 16 vCPUs (AMD EPYC).", "r²SCAN+SOC single point with band energies (4 atoms, 12×12×12 k-mesh, bands at 8 k-points): 21 s on 4 vCPUs (AMD EPYC).", "Together these used 7.5 vCPU-minutes."]}}